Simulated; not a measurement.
{"material": "NiAs on c-BN(001)", "family": "contacts to nitride semiconductors", "design": {"semiconductor": "c-BN", "face": "(001)", "contact": "NiAs"}, "name": "NiAs on c-BN(001)", "semiconductor": "c-BN", "semiconductor_face": "(001)", "contact": "NiAs", "contact_structure": "NiAs type", "contact_space_group": "P6_3/mmc", "spin": "none, so any magnetic order is left out", "terminating_element": null, "segregated_element": null, "method": "Periodic cells of alternating semiconductor and contact, each with two interfaces and its own orientation of the contact, which takes the strain. The learned potential PET-MAD chose each cell's endings and arrangement. Our DFT code then relaxed all but the semiconductor's middle in r²SCAN (PAW, 480 eV). A barrier joins r²SCAN's Fermi level to the bulk's HSE06 band edges through the electrostatic potential in that middle, with spin–orbit coupling in the valence edge. It and the interface energy are means of the cell's two interfaces. The interface energy is against the bulk semiconductor and the strained contact, whose strain energy is the learned potential's, at the chemical potentials given, which are in the middle of any range that is left free, and against the pure element for any added atoms. That with no reservoir has each cell at the potentials that favour it least, of those that the two crystals allow. A relaxation has settled once its forces are under 0.12 eV/Å and the next step promises under 0.03 eV, or once they are under 0.35 eV/Å and two steps have gained under 0.03 eV.", "check_against_measurements": {"summary": "This method failed its comparison with measurements on such contacts. Against published electron barriers of 13 contacts on GaN and AlN, it was 1.16 eV off (root mean square), though studies of n-type and p-type layers differ by more than that among themselves. Within one study, the difference between two contacts was 1.00 eV off, which is worse than the 0.42 eV of predicting none. AlGaN₂, BN, most compounds and interface energies are unchecked. That comparison came before the search was made to favour stoichiometric faces, and a rerun of most of its cases was still worse than predicting none. The calculated gaps of GaN and AlN are 3.15 and 5.61 eV, against a measured 3.43 (Liu et al., MRS Proceedings) and 6.02 (Physical Review B 82, 075208, 2010). So these values are this method's, and aren't known to be a real contact's.", "properties": {}}, "notes": ["arsenic's chemical potential is against its layers as r²SCAN relaxed them, which lie much further apart than in grey arsenic", "every interface is clean and at 0 K; the search lets the outer 3 to 4 Å of each crystal mix, which for a reactive metal can take up most or all of the contact, as that may be only 11 Å thick", "the search is short and can miss the lowest arrangement, and the barriers have no image lowering or band bending", "the k-mesh is shifted to leave out the zone's centre, so states at a band's very edge aren't sampled; a negative barrier means that the Fermi level lies in the band, and its size is rough", "VASP supplied the band edges' small steps from the k-mesh to the true extrema, and the spin–orbit shift", "in choosing the cells, any more or less N than a stoichiometric face has was priced at whichever end of the semiconductor's range of chemical potentials favours it least"], "electron_barrier_eV": 3.24, "hole_barrier_eV": 2.54, "hse06_band_gap_eV": 5.78, "interface_energy_J_per_m2": 4.47, "interface_energy_with_no_reservoir_J_per_m2": 4.66, "values_are": "means over the cells", "cells_without_a_result": 0, "barrier_standard_error_eV": 0.43, "barrier_standard_error_is": "from these cells' scatter", "chemical_potentials_against_the_elements_eV": {"B": -1.32, "N": -1.32, "Ni": -0.29, "As": -0.29}, "cells": [{"contact_face": "(10-10)", "contact_strains_percent": [1.9, -5.4], "area_angstrom2": 52.2, "formula": "As24B76N76Ni31", "electron_barrier_eV": 3.67, "hole_barrier_eV": 2.11, "interface_energy_J_per_m2": 4.4, "rough_electron_barriers_at_the_semiconductors_upper_and_lower_faces_from_the_field_in_its_middle_eV": [3.57, 3.76], "k_mesh": [6, 4, 1], "largest_force_eV_per_angstrom": 0.139, "relaxation_settled": true, "thickest_mixed_layer_angstrom": 0.0, "contact_atoms": 55, "contact_atoms_over_3.6_angstrom_from_the_semiconductors": 36, "structure_from_the_learned_potential": {"lattice_angstrom": [[5.11, 0.0, 0.0], [0.0, 10.22, 0.0], [-0.081, -0.989, 31.875]], "species": ["Ni", "Ni", "Ni", "Ni", "Ni", "Ni", "As", "As", "As", "As", "As", "As", "Ni", "Ni", "Ni", "Ni", "Ni", "Ni", "N", "N", "N", "N", "B", "B", "B", "B", "B", "B", "B", "B", "N", "N", "N", "N", "N", "N", "N", "N", "B", "B", "B", "B", "B", "B", "B", "B", "N", "N", "N", "N", "N", "N", "N", "N", "B", "B", "B", "B", "B", "B", "B", "B", "N", "N", "N", "N", "N", "N", "N", "N", "B", "B", "B", "B", "B", "B", "B", "B", "N", "N", "N", "N", "N", "N", "N", "N", "B", "B", "B", "B", "B", "B", "B", "B", "N", "N", "N", "N", "N", "N", "N", "N", "B", "B", "B", "B", "B", "B", "B", "B", "N", "N", "N", "N", "N", "N", "N", "N", "B", "B", "B", "B", "B", "B", "B", "B", "N", "N", "N", "N", "N", "N", "N", "N", "B", "B", "B", "B", "B", "B", "B", "B", "N", "N", "N", "N", "N", "N", "N", "N", "B", "B", "B", "B", "B", "B", "B", "B", "N", "N", "N", "N", "N", "N", "N", "N", "B", "B", "B", "B", "Ni", "As", "Ni", "Ni", "Ni", "Ni", "Ni", "Ni", "As", "As", "As", "As", "As", "Ni", "Ni", "Ni", "Ni", "Ni", "Ni", "As", "As", "As", "As", "As", "As", "Ni", "Ni", "Ni", "Ni", "Ni", "Ni", "As", "As", "As", "As", "As", "As"], "cartesian_positions_angstrom": [[3.797, 8.267, -12.479], [3.83, 4.683, -12.174], [1.3, 4.488, -12.464], [1.272, 8.104, -12.172], [3.784, 1.164, -12.176], [1.247, 1.365, -12.044], [2.538, 6.385, -11.271], [2.589, 2.985, -10.946], [2.556, 9.773, -10.94], [5.338, 4.622, -10.328], [4.883, 8.147, -10.333], [0.032, 1.274, -9.722], [1.232, 6.452, -9.369], [3.872, 6.32, -9.378], [3.881, 3.103, -8.781], [1.241, 9.664, -8.77], [3.863, 9.687, -8.784], [1.262, 3.087, -8.778], [3.833, 7.772, -8.045], [1.286, 7.802, -8.028], [1.305, 4.998, -8.045], [3.834, 4.967, -8.031], [2.532, 2.602, -7.233], [2.586, 10.17, -7.234], [2.556, 7.689, -7.228], [2.572, 5.084, -7.219], [5.124, 5.081, -7.226], [0.007, 7.687, -7.215], [5.134, 2.614, -7.207], [-0.015, 10.163, -7.206], [2.56, 1.275, -6.406], [-0.002, 1.279, -6.403], [2.568, 6.39, -6.318], [0.007, 6.379, -6.318], [2.557, 3.81, -6.271], [5.119, 3.82, -6.263], [2.561, 8.961, -6.274], [5.112, 8.957, -6.262], [3.835, 1.28, -5.441], [1.282, 1.277, -5.447], [3.842, 6.384, -5.429], [1.289, 6.386, -5.432], [1.286, 3.824, -5.379], [3.836, 3.825, -5.386], [3.834, 8.949, -5.38], [1.287, 8.953, -5.386], [3.834, 2.537, -4.517], [3.833, 0.021, -4.516], [1.283, 0.021, -4.519], [1.277, 2.532, -4.516], [3.837, 7.659, -4.508], [1.286, 5.112, -4.508], [1.28, 7.665, -4.513], [3.836, 5.11, -4.508], [2.558, 7.66, -3.611], [2.559, 0.013, -3.607], [2.556, 2.542, -3.608], [2.561, 5.116, -3.609], [5.116, 7.66, -3.609], [5.114, 0.013, -3.609], [5.111, 2.543, -3.607], [5.117, 5.116, -3.611], [2.555, 8.942, -2.71], [2.555, 1.278, -2.71], [2.555, 3.832, -2.71], [2.555, 6.387, -2.71], [5.11, 8.942, -2.71], [5.11, 1.278, -2.71], [5.11, 3.832, -2.71], [5.11, 6.387, -2.71], [3.832, 6.387, -1.807], [3.832, 8.942, -1.807], [3.832, 1.278, -1.807], [3.832, 3.832, -1.807], [1.278, 6.387, -1.807], [1.278, 8.942, -1.807], [1.278, 1.278, -1.807], [1.278, 3.832, -1.807], [3.832, 7.665, -0.903], [3.832, 10.22, -0.903], [3.832, 2.555, -0.903], [3.832, 5.11, -0.903], [1.278, 7.665, -0.903], [1.278, 10.22, -0.903], [1.278, 2.555, -0.903], [1.278, 5.11, -0.903], [0.0, 5.11, 0.0], [0.0, 7.665, 0.0], [0.0, 0.0, 0.0], [0.0, 2.555, 0.0], [2.555, 5.11, 0.0], [2.555, 7.665, 0.0], [2.555, 0.0, 0.0], [2.555, 2.555, 0.0], [0.0, 6.387, 0.903], [0.0, 8.942, 0.903], [0.0, 1.278, 0.903], [0.0, 3.832, 0.903], [2.555, 6.387, 0.903], [2.555, 8.942, 0.903], [2.555, 1.278, 0.903], [2.555, 3.832, 0.903], [1.278, 3.832, 1.807], [1.278, 6.387, 1.807], [1.278, 8.942, 1.807], [1.278, 1.278, 1.807], [3.832, 3.832, 1.807], [3.832, 6.387, 1.807], [3.832, 8.942, 1.807], [3.832, 1.278, 1.807], [1.278, 5.11, 2.71], [1.278, 7.665, 2.71], [1.278, 10.22, 2.71], [1.278, 2.555, 2.71], [3.832, 5.11, 2.71], [3.832, 7.665, 2.71], [3.832, 10.22, 2.71], [3.832, 2.555, 2.71], [2.552, 2.542, 3.611], [2.557, 5.11, 3.605], [2.558, 7.666, 3.61], [2.56, -0.006, 3.61], [0.004, 2.542, 3.611], [-0.002, 5.107, 3.601], [-0.002, 7.665, 3.607], [-0.002, -0.011, 3.613], [2.564, 6.387, 4.503], [5.109, 1.263, 4.514], [2.558, 3.825, 4.498], [5.114, 6.384, 4.495], [5.104, 3.828, 4.494], [2.557, 8.946, 4.519], [5.101, 8.937, 4.517], [2.55, 1.262, 4.518], [1.282, 6.388, 5.384], [1.274, 3.824, 5.388], [3.834, 1.26, 5.413], [3.841, 6.385, 5.398], [3.833, 3.828, 5.397], [1.274, 8.943, 5.412], [1.273, 1.262, 5.421], [3.833, 8.94, 5.43], [1.29, 5.108, 6.269], [1.292, 7.667, 6.291], [3.838, 5.107, 6.297], [1.279, 2.55, 6.295], [3.835, 2.543, 6.298], [3.835, 7.645, 6.312], [3.837, 0.005, 6.337], [1.276, -0.013, 6.337], [5.116, 5.099, 7.178], [2.56, 5.125, 7.193], [2.575, 2.553, 7.196], [5.095, 2.551, 7.21], [2.54, 7.645, 7.223], [0.03, 7.638, 7.2], [2.566, 0.01, 7.251], [0.001, -0.002, 7.275], [0.051, 6.358, 8.052], [2.515, 3.844, 8.051], [0.063, 3.828, 8.073], [2.617, 8.936, 8.108], [2.472, 6.379, 8.128], [2.526, 1.302, 8.125], [5.1, 8.906, 8.136], [0.042, 1.296, 8.164], [3.853, 8.713, 8.854], [1.292, 1.487, 8.875], [1.217, 6.187, 8.923], [1.297, 3.812, 8.952], [3.856, 6.537, 9.427], [3.803, 3.956, 9.492], [1.355, 8.893, 9.569], [3.782, 1.583, 9.665], [1.238, 4.947, 10.548], [1.443, 2.457, 10.582], [3.609, 8.764, 10.788], [0.369, 7.141, 11.023], [2.302, 0.359, 11.09], [2.585, 6.774, 11.285], [4.594, 2.138, 11.94], [0.194, 8.969, 12.356], [5.142, 5.346, 12.473], [1.055, 0.801, 13.022], [1.147, 3.454, 13.139], [3.633, 0.188, 13.206], [3.699, 6.984, 13.327], [3.698, 3.78, 13.434], [1.131, 7.215, 13.629], [2.257, 5.31, 14.403], [2.649, 8.78, 14.492], [2.505, 1.978, 14.383], [4.789, 7.14, 15.459], [5.087, 0.322, 15.276], [5.082, 3.649, 15.367], [3.731, 8.899, 16.693], [3.737, 1.863, 16.433], [3.722, 5.359, 16.464], [1.164, 8.79, 16.327], [1.175, 2.024, 16.584], [1.163, 5.327, 16.521], [2.345, 7.101, 17.524], [2.344, 0.287, 17.668], [2.618, 3.64, 17.543], [5.208, 8.882, 18.581], [4.853, 1.904, 18.581], [5.02, 5.394, 18.563]]}, "structure_relaxed_in_r2scan": {"lattice_angstrom": [[5.11, 0.0, 0.0], [0.0, 10.22, 0.0], [-0.108, -1.07, 31.992]], "species": ["Ni", "Ni", "Ni", "Ni", "Ni", "Ni", "As", "As", "As", "As", "As", "As", "Ni", "Ni", "Ni", "Ni", "Ni", "Ni", "N", "N", "N", "N", "B", "B", "B", "B", "B", "B", "B", "B", "N", "N", "N", "N", "N", "N", "N", "N", "B", "B", "B", "B", "B", "B", "B", "B", "N", "N", "N", "N", "N", "N", "N", "N", "B", "B", "B", "B", "B", "B", "B", "B", "N", "N", "N", "N", "N", "N", "N", "N", "B", "B", "B", "B", "B", "B", "B", "B", "N", "N", "N", "N", "N", "N", "N", "N", "B", "B", "B", "B", "B", "B", "B", "B", "N", "N", "N", "N", "N", "N", "N", "N", "B", "B", "B", "B", "B", "B", "B", "B", "N", "N", "N", "N", "N", "N", "N", "N", "B", "B", "B", "B", "B", "B", "B", "B", "N", "N", "N", "N", "N", "N", "N", "N", "B", "B", "B", "B", "B", "B", "B", "B", "N", "N", "N", "N", "N", "N", "N", "N", "B", "B", "B", "B", "B", "B", "B", "B", "N", "N", "N", "N", "N", "N", "N", "N", "B", "B", "B", "B", "Ni", "As", "Ni", "Ni", "Ni", "Ni", "Ni", "Ni", "As", "As", "As", "As", "As", "Ni", "Ni", "Ni", "Ni", "Ni", "Ni", "As", "As", "As", "As", "As", "As", "Ni", "Ni", "Ni", "Ni", "Ni", "Ni", "As", "As", "As", "As", "As", "As"], "cartesian_positions_angstrom": [[3.833, 8.207, -12.452], [3.82, 4.731, -12.21], [1.295, 4.564, -12.499], [1.309, 8.164, -12.286], [3.828, 1.214, -12.086], [1.286, 1.35, -12.061], [2.472, 6.408, -11.272], [2.531, 3.031, -10.964], [2.618, 9.764, -10.957], [5.318, 4.624, -10.376], [4.966, 8.161, -10.377], [0.022, 1.281, -9.766], [1.205, 6.432, -9.342], [3.875, 6.356, -9.377], [3.872, 3.135, -8.828], [1.246, 9.627, -8.833], [3.862, 9.669, -8.794], [1.255, 3.119, -8.793], [3.822, 7.788, -8.057], [1.285, 7.807, -8.037], [1.287, 4.988, -8.04], [3.823, 4.969, -8.056], [2.524, 2.61, -7.231], [2.598, 10.166, -7.23], [2.553, 7.696, -7.224], [2.558, 5.08, -7.226], [5.108, 5.079, -7.227], [-0.001, 7.695, -7.225], [5.143, 2.62, -7.207], [-0.042, 10.155, -7.206], [2.555, 1.278, -6.414], [0.002, 1.277, -6.412], [2.556, 6.389, -6.324], [-0.002, 6.387, -6.324], [2.554, 3.809, -6.278], [5.11, 3.816, -6.271], [2.558, 8.967, -6.277], [5.106, 8.958, -6.271], [3.832, 1.281, -5.448], [1.28, 1.275, -5.448], [3.832, 6.387, -5.434], [1.277, 6.386, -5.435], [1.279, 3.827, -5.39], [3.83, 3.825, -5.394], [3.83, 8.948, -5.387], [1.279, 8.949, -5.394], [3.831, 2.538, -4.519], [3.831, 0.019, -4.519], [1.278, 0.017, -4.52], [1.278, 2.537, -4.518], [3.83, 7.664, -4.508], [1.277, 5.11, -4.508], [1.277, 7.664, -4.51], [3.832, 5.109, -4.51], [2.554, 7.661, -3.613], [2.555, 0.01, -3.611], [2.554, 2.545, -3.611], [2.555, 5.114, -3.613], [5.108, 7.661, -3.613], [5.11, 0.01, -3.612], [5.109, 2.545, -3.612], [5.109, 5.114, -3.613], [2.555, 8.942, -2.71], [2.555, 1.278, -2.71], [2.555, 3.832, -2.71], [2.555, 6.387, -2.71], [5.11, 8.942, -2.71], [5.11, 1.278, -2.71], [5.11, 3.832, -2.71], [5.11, 6.387, -2.71], [3.832, 6.387, -1.807], [3.832, 8.942, -1.807], [3.832, 1.278, -1.807], [3.832, 3.832, -1.807], [1.278, 6.387, -1.807], [1.278, 8.942, -1.807], [1.278, 1.278, -1.807], [1.278, 3.832, -1.807], [3.832, 7.665, -0.903], [3.832, 10.22, -0.903], [3.832, 2.555, -0.903], [3.832, 5.11, -0.903], [1.278, 7.665, -0.903], [1.278, 10.22, -0.903], [1.278, 2.555, -0.903], [1.278, 5.11, -0.903], [0.0, 5.11, 0.0], [0.0, 7.665, 0.0], [0.0, 0.0, 0.0], [0.0, 2.555, 0.0], [2.555, 5.11, 0.0], [2.555, 7.665, 0.0], [2.555, 0.0, 0.0], [2.555, 2.555, 0.0], [0.0, 6.387, 0.903], [0.0, 8.942, 0.903], [0.0, 1.278, 0.903], [0.0, 3.832, 0.903], [2.555, 6.387, 0.903], [2.555, 8.942, 0.903], [2.555, 1.278, 0.903], [2.555, 3.832, 0.903], [1.278, 3.832, 1.807], [1.278, 6.387, 1.807], [1.278, 8.942, 1.807], [1.278, 1.278, 1.807], [3.832, 3.832, 1.807], [3.832, 6.387, 1.807], [3.832, 8.942, 1.807], [3.832, 1.278, 1.807], [1.278, 5.11, 2.71], [1.278, 7.665, 2.71], [1.278, 10.22, 2.71], [1.278, 2.555, 2.71], [3.832, 5.11, 2.71], [3.832, 7.665, 2.71], [3.832, 10.22, 2.71], [3.832, 2.555, 2.71], [2.556, 2.549, 3.609], [2.556, 5.113, 3.607], [2.556, 7.668, 3.612], [2.556, -0.004, 3.613], [-0.001, 2.55, 3.611], [-0.002, 5.114, 3.61], [-0.001, 7.668, 3.614], [-0.0, -0.006, 3.614], [2.557, 6.392, 4.509], [5.113, 1.27, 4.514], [2.556, 3.83, 4.501], [5.109, 6.393, 4.515], [5.106, 3.833, 4.506], [2.56, 8.944, 4.522], [5.111, 8.942, 4.527], [2.556, 1.27, 4.514], [1.282, 6.391, 5.408], [1.279, 3.832, 5.395], [3.835, 1.273, 5.414], [3.829, 6.392, 5.417], [3.826, 3.832, 5.406], [1.284, 8.943, 5.428], [1.28, 1.272, 5.416], [3.832, 8.941, 5.435], [1.274, 5.11, 6.29], [1.284, 7.668, 6.323], [3.82, 5.112, 6.313], [1.279, 2.554, 6.297], [3.833, 2.549, 6.312], [3.831, 7.655, 6.338], [3.838, 0.01, 6.334], [1.284, -0.001, 6.334], [5.1, 5.11, 7.186], [2.543, 5.123, 7.215], [2.564, 2.551, 7.207], [5.102, 2.548, 7.203], [2.544, 7.652, 7.259], [0.017, 7.653, 7.23], [2.564, 0.016, 7.252], [0.01, 0.006, 7.248], [0.052, 6.368, 8.066], [2.496, 3.833, 8.063], [0.04, 3.826, 8.057], [2.611, 8.955, 8.132], [2.488, 6.376, 8.167], [2.524, 1.296, 8.144], [5.09, 8.935, 8.135], [0.053, 1.287, 8.13], [3.856, 8.896, 8.879], [1.271, 1.463, 8.886], [1.211, 6.194, 8.942], [1.268, 3.837, 8.94], [3.913, 6.314, 9.489], [3.813, 3.889, 9.48], [1.314, 8.983, 9.55], [3.86, 1.49, 9.603], [1.141, 4.964, 10.533], [1.247, 2.423, 10.59], [3.668, 8.855, 10.766], [0.467, 7.181, 11.0], [2.317, 0.417, 11.105], [2.702, 6.833, 11.343], [4.545, 2.154, 12.11], [0.244, 9.007, 12.345], [5.189, 5.303, 12.504], [1.107, 0.814, 13.071], [1.136, 3.387, 13.343], [3.677, 0.152, 13.232], [3.658, 6.697, 13.507], [3.711, 3.829, 13.604], [1.118, 7.198, 13.582], [2.125, 5.25, 14.489], [2.701, 8.692, 14.504], [2.581, 1.913, 14.467], [4.844, 7.121, 15.51], [5.179, 0.286, 15.342], [5.093, 3.577, 15.493], [3.758, 8.903, 16.707], [3.748, 1.751, 16.527], [3.719, 5.291, 16.443], [1.217, 8.731, 16.396], [1.177, 1.973, 16.738], [1.151, 5.346, 16.636], [2.448, 7.062, 17.588], [2.354, 0.222, 17.791], [2.618, 3.604, 17.623], [5.162, 8.834, 18.636], [4.832, 1.845, 18.686], [4.994, 5.346, 18.608]]}}, {"contact_face": "(10-10)", "contact_strains_percent": [6.4, 1.9], "area_angstrom2": 39.2, "formula": "As16B60N60Ni17", "electron_barrier_eV": 2.81, "hole_barrier_eV": 2.97, "interface_energy_J_per_m2": 4.54, "rough_electron_barriers_at_the_semiconductors_upper_and_lower_faces_from_the_field_in_its_middle_eV": [3.29, 2.32], "k_mesh": [6, 4, 1], "largest_force_eV_per_angstrom": 0.288, "relaxation_settled": true, "thickest_mixed_layer_angstrom": 0.0, "contact_atoms": 33, "contact_atoms_over_3.6_angstrom_from_the_semiconductors": 16, "structure_from_the_learned_potential": {"lattice_angstrom": [[5.11, 0.0, 0.0], [0.0, 7.665, 0.0], [1.33, -1.379, 30.494]], "species": ["As", "As", "Ni", "Ni", "Ni", "Ni", "As", "As", "As", "As", "Ni", "N", "N", "N", "B", "B", "B", "B", "B", "B", "N", "N", "N", "N", "N", "N", "B", "B", "B", "B", "B", "B", "N", "N", "N", "N", "N", "N", "B", "B", "B", "B", "B", "B", "N", "N", "N", "N", "N", "N", "B", "B", "B", "B", "B", "B", "N", "N", "N", "N", "N", "N", "B", "B", "B", "B", "B", "B", "N", "N", "N", "N", "N", "N", "B", "B", "B", "B", "B", "B", "N", "N", "N", "N", "N", "N", "B", "B", "B", "B", "B", "B", "N", "N", "N", "N", "N", "N", "B", "B", "B", "B", "B", "B", "N", "N", "N", "N", "N", "N", "B", "B", "B", "B", "B", "B", "N", "N", "N", "N", "N", "N", "B", "B", "B", "B", "B", "B", "N", "N", "N", "Ni", "Ni", "Ni", "As", "As", "Ni", "As", "As", "Ni", "Ni", "Ni", "Ni", "As", "As", "As", "As", "Ni", "Ni", "Ni", "Ni", "As", "As"], "cartesian_positions_angstrom": [[1.265, 0.182, -11.972], [1.316, 3.977, -11.837], [2.546, 6.059, -10.963], [0.045, 6.062, -10.939], [2.525, 1.996, -10.852], [0.022, 1.983, -10.871], [3.833, 0.141, -10.028], [3.84, 3.478, -9.658], [1.3, 5.819, -8.974], [1.273, 1.818, -8.934], [3.844, 5.575, -8.814], [3.833, 7.506, -8.109], [1.279, 7.64, -8.081], [3.831, 2.553, -8.057], [2.569, 7.647, -7.242], [5.098, 7.642, -7.243], [2.678, 2.535, -7.194], [4.993, 2.531, -7.203], [4.829, 5.141, -7.114], [2.848, 5.142, -7.117], [0.026, 3.836, -6.368], [2.536, 3.838, -6.366], [-0.005, 1.268, -6.324], [2.561, 1.27, -6.322], [0.007, 6.389, -6.288], [2.559, 6.392, -6.287], [1.282, 3.842, -5.431], [1.277, 1.278, -5.416], [3.835, 1.268, -5.399], [3.838, 3.822, -5.4], [1.283, 6.38, -5.397], [3.838, 6.403, -5.373], [1.275, 2.56, -4.532], [3.831, 2.556, -4.523], [3.831, 5.1, -4.519], [1.277, 7.666, -4.515], [1.278, 5.104, -4.518], [3.834, 0.003, -4.501], [2.552, 0.005, -3.599], [2.548, 2.557, -3.61], [2.552, 5.104, -3.6], [5.115, 0.004, -3.598], [5.115, 2.557, -3.61], [5.114, 5.105, -3.601], [2.555, 1.278, -2.71], [2.555, 3.832, -2.71], [2.555, 6.387, -2.71], [5.11, 1.278, -2.71], [5.11, 3.832, -2.71], [5.11, 6.387, -2.71], [3.832, 6.387, -1.807], [3.832, 1.278, -1.807], [3.832, 3.832, -1.807], [1.278, 6.387, -1.807], [1.278, 1.278, -1.807], [1.278, 3.832, -1.807], [3.832, 7.665, -0.903], [3.832, 2.555, -0.903], [3.832, 5.11, -0.903], [1.278, 7.665, -0.903], [1.278, 2.555, -0.903], [1.278, 5.11, -0.903], [0.0, 5.11, 0.0], [0.0, 0.0, 0.0], [0.0, 2.555, 0.0], [2.555, 5.11, 0.0], [2.555, 0.0, 0.0], [2.555, 2.555, 0.0], [0.0, 6.387, 0.903], [0.0, 1.278, 0.903], [0.0, 3.832, 0.903], [2.555, 6.387, 0.903], [2.555, 1.278, 0.903], [2.555, 3.832, 0.903], [1.278, 3.832, 1.807], [1.278, 6.387, 1.807], [1.278, 1.278, 1.807], [3.832, 3.832, 1.807], [3.832, 6.387, 1.807], [3.832, 1.278, 1.807], [1.278, 5.11, 2.71], [1.278, 7.665, 2.71], [1.278, 2.555, 2.71], [3.832, 5.11, 2.71], [3.832, 7.665, 2.71], [3.832, 2.555, 2.71], [2.555, 2.561, 3.607], [2.556, 5.112, 3.607], [2.555, 0.002, 3.608], [0.001, 2.558, 3.602], [0.0, 5.112, 3.601], [0.001, -0.002, 3.601], [5.108, 1.275, 4.502], [5.115, 6.387, 4.507], [5.104, 3.837, 4.505], [2.555, 1.28, 4.509], [2.56, 6.388, 4.511], [2.552, 3.838, 4.515], [1.272, 1.278, 5.398], [3.835, 3.84, 5.404], [3.842, 6.387, 5.404], [1.278, 6.393, 5.403], [3.837, 1.28, 5.397], [1.268, 3.836, 5.402], [3.842, 2.559, 6.296], [1.267, 2.552, 6.296], [3.845, 7.665, 6.302], [1.268, 7.664, 6.309], [3.842, 5.115, 6.316], [1.264, 5.12, 6.307], [2.553, 2.56, 7.159], [2.566, 7.665, 7.172], [2.548, 5.106, 7.179], [5.111, 2.561, 7.21], [5.103, 7.67, 7.218], [5.116, 5.108, 7.229], [2.545, 3.831, 8.048], [2.565, 1.279, 8.043], [2.557, 6.387, 8.095], [5.104, 1.286, 8.141], [0.008, 3.825, 8.144], [5.118, 6.395, 8.173], [1.32, 1.241, 8.948], [3.787, 1.36, 8.983], [1.314, 3.79, 8.971], [1.317, 6.48, 9.004], [3.784, 3.819, 9.002], [3.811, 6.31, 9.015], [3.607, 2.556, 9.844], [3.694, 5.077, 9.866], [1.464, 0.047, 9.873], [1.745, 2.565, 10.518], [1.859, 5.102, 10.537], [3.295, 0.011, 10.563], [4.954, 4.729, 11.306], [0.244, 0.375, 11.344], [4.482, 2.496, 11.538], [2.612, 6.421, 12.62], [2.466, 2.68, 12.761], [3.983, 4.569, 13.42], [1.249, 0.528, 13.474], [3.779, 0.882, 13.658], [1.43, 4.623, 13.817], [-0.039, 6.455, 14.467], [0.08, 2.642, 14.481], [2.482, 0.694, 15.614], [2.816, 4.511, 15.652], [3.899, 2.549, 16.568], [3.913, 6.496, 16.561], [1.345, 2.634, 16.6], [1.347, 6.334, 16.47], [0.062, 0.692, 17.542], [0.086, 4.506, 17.545]]}, "structure_relaxed_in_r2scan": {"lattice_angstrom": [[5.11, 0.0, 0.0], [0.0, 7.665, 0.0], [1.332, -1.336, 30.512]], "species": ["As", "As", "Ni", "Ni", "Ni", "Ni", "As", "As", "As", "As", "Ni", "N", "N", "N", "B", "B", "B", "B", "B", "B", "N", "N", "N", "N", "N", "N", "B", "B", "B", "B", "B", "B", "N", "N", "N", "N", "N", "N", "B", "B", "B", "B", "B", "B", "N", "N", "N", "N", "N", "N", "B", "B", "B", "B", "B", "B", "N", "N", "N", "N", "N", "N", "B", "B", "B", "B", "B", "B", "N", "N", "N", "N", "N", "N", "B", "B", "B", "B", "B", "B", "N", "N", "N", "N", "N", "N", "B", "B", "B", "B", "B", "B", "N", "N", "N", "N", "N", "N", "B", "B", "B", "B", "B", "B", "N", "N", "N", "N", "N", "N", "B", "B", "B", "B", "B", "B", "N", "N", "N", "N", "N", "N", "B", "B", "B", "B", "B", "B", "N", "N", "N", "Ni", "Ni", "Ni", "As", "As", "Ni", "As", "As", "Ni", "Ni", "Ni", "Ni", "As", "As", "As", "As", "Ni", "Ni", "Ni", "Ni", "As", "As"], "cartesian_positions_angstrom": [[1.262, 0.159, -11.962], [1.292, 3.987, -11.839], [2.551, 6.022, -10.94], [0.038, 6.054, -10.885], [2.525, 1.998, -10.883], [-0.002, 1.993, -10.922], [3.825, 0.124, -10.019], [3.826, 3.485, -9.65], [1.29, 5.855, -8.922], [1.264, 1.87, -8.931], [3.836, 5.542, -8.73], [3.827, 7.494, -8.103], [1.278, 7.642, -8.067], [3.828, 2.522, -8.059], [2.572, 7.647, -7.235], [5.088, 7.644, -7.243], [2.664, 2.527, -7.223], [4.997, 2.523, -7.225], [4.965, 5.145, -7.156], [2.696, 5.148, -7.158], [0.029, 3.843, -6.363], [2.527, 3.844, -6.366], [-0.002, 1.272, -6.325], [2.561, 1.277, -6.322], [0.008, 6.382, -6.281], [2.556, 6.383, -6.275], [1.28, 3.842, -5.432], [1.279, 1.27, -5.431], [3.836, 1.272, -5.415], [3.831, 3.831, -5.422], [1.28, 6.386, -5.388], [3.838, 6.396, -5.383], [1.274, 2.554, -4.534], [3.829, 2.559, -4.526], [3.836, 5.102, -4.514], [1.282, 7.671, -4.506], [1.281, 5.104, -4.507], [3.837, 0.007, -4.503], [2.557, 0.002, -3.604], [2.546, 2.558, -3.616], [2.557, 5.105, -3.606], [5.116, 0.002, -3.604], [5.113, 2.558, -3.616], [5.115, 5.105, -3.605], [2.555, 1.278, -2.71], [2.555, 3.832, -2.71], [2.555, 6.387, -2.71], [5.11, 1.278, -2.71], [5.11, 3.832, -2.71], [5.11, 6.387, -2.71], [3.832, 6.387, -1.807], [3.832, 1.278, -1.807], [3.832, 3.832, -1.807], [1.278, 6.387, -1.807], [1.278, 1.278, -1.807], [1.278, 3.832, -1.807], [3.832, 7.665, -0.903], [3.832, 2.555, -0.903], [3.832, 5.11, -0.903], [1.278, 7.665, -0.903], [1.278, 2.555, -0.903], [1.278, 5.11, -0.903], [0.0, 5.11, 0.0], [0.0, 0.0, 0.0], [0.0, 2.555, 0.0], [2.555, 5.11, 0.0], [2.555, 0.0, 0.0], [2.555, 2.555, 0.0], [0.0, 6.387, 0.903], [0.0, 1.278, 0.903], [0.0, 3.832, 0.903], [2.555, 6.387, 0.903], [2.555, 1.278, 0.903], [2.555, 3.832, 0.903], [1.278, 3.832, 1.807], [1.278, 6.387, 1.807], [1.278, 1.278, 1.807], [3.832, 3.832, 1.807], [3.832, 6.387, 1.807], [3.832, 1.278, 1.807], [1.278, 5.11, 2.71], [1.278, 7.665, 2.71], [1.278, 2.555, 2.71], [3.832, 5.11, 2.71], [3.832, 7.665, 2.71], [3.832, 2.555, 2.71], [2.555, 2.551, 3.616], [2.555, 5.102, 3.617], [2.555, 0.002, 3.618], [0.0, 2.554, 3.613], [-0.0, 5.114, 3.612], [-0.0, -0.002, 3.612], [5.109, 1.274, 4.508], [5.109, 6.388, 4.513], [5.116, 3.836, 4.506], [2.551, 1.277, 4.521], [2.551, 6.384, 4.511], [2.558, 3.826, 4.52], [1.266, 1.273, 5.421], [3.846, 3.84, 5.417], [3.835, 6.388, 5.416], [1.27, 6.382, 5.422], [3.84, 1.273, 5.416], [1.272, 3.831, 5.418], [3.841, 2.558, 6.303], [1.269, 2.552, 6.308], [3.842, 7.659, 6.318], [1.267, 7.657, 6.32], [3.847, 5.117, 6.322], [1.269, 5.108, 6.321], [2.557, 2.558, 7.178], [2.558, 7.665, 7.195], [2.555, 5.108, 7.198], [5.108, 2.553, 7.232], [5.105, 7.668, 7.248], [5.117, 5.108, 7.256], [2.543, 3.83, 8.062], [2.556, 1.281, 8.056], [2.556, 6.387, 8.093], [5.101, 1.284, 8.158], [0.014, 3.82, 8.16], [5.113, 6.394, 8.186], [1.319, 1.28, 8.974], [3.779, 1.324, 9.019], [1.321, 3.791, 9.005], [1.32, 6.457, 9.028], [3.776, 3.813, 9.02], [3.798, 6.33, 9.044], [3.617, 2.554, 9.858], [3.67, 5.07, 9.88], [1.453, 0.06, 9.877], [1.786, 2.568, 10.541], [1.823, 5.095, 10.547], [3.28, -0.02, 10.553], [4.9, 4.825, 11.331], [0.221, 0.234, 11.354], [4.483, 2.475, 11.509], [2.571, 6.431, 12.627], [2.427, 2.71, 12.795], [4.009, 4.561, 13.471], [1.212, 0.601, 13.496], [3.769, 0.954, 13.67], [1.453, 4.646, 13.855], [-0.033, 6.479, 14.486], [0.098, 2.662, 14.506], [2.482, 0.723, 15.613], [2.842, 4.556, 15.677], [3.894, 2.595, 16.615], [3.919, 6.541, 16.586], [1.334, 2.639, 16.628], [1.353, 6.351, 16.49], [0.042, 0.725, 17.541], [0.107, 4.537, 17.579]]}}], "notes_on_the_results": {"notes": ["the search could add or remove atoms at the chemical potentials given, as if from a reservoir, and the interface energy includes what that gained; had the two crystals been their only source, with pure elements left over, the same cells would give 4.66 J/m², or less if those elements reacted in turn"]}, "run_times": ["structure search with the learned potential PET-MAD, 2 runs (153 to 207 atoms): 878 to 1,098 s each on 16 vCPUs (AMD EPYC).", "r²SCAN relaxation in our DFT code, 2 runs (153 to 207 atoms): 590 to 888 s each on 16 vCPUs (AMD EPYC, Intel Xeon).", "r²SCAN single point in our DFT code (207 atoms): 2,445 s on 16 vCPUs (Intel Xeon).", "r²SCAN single point in our DFT code (153 atoms): 171 s on 16 vCPUs (Intel Xeon)."]}